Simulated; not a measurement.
{"formula": "Cs2LaGdO4", "space_group": "P-3m1", "property": "refractive index and optical absorption", "method": {"name": "r²SCAN by independent particles, moved to HSE06's gap, without excitons, local fields, phonons or spin–orbit coupling", "program": "dft", "known_error": "We have no test on magnets, and in our tests on 54 other crystals with direct gaps over 1.2 eV, it missed the refractive index measured below the gap by 3% on average."}, "notes": ["In a magnet one shift for all transitions is crude, and those within an ion's own shell, which colour many such crystals, are missing. r²SCAN misplaces the f levels of La and Gd, so the transitions from or to them are unreliable.", "The remaining notes are on the crystal's structure and ground state.", "The gap in r²SCAN is typically 20 to 30% too narrow, by our tests.", "r²SCAN can choose the wrong magnetic order, or give one to a crystal that really has none."], "caution": "Some of these results are doubtful; see the notes after them.", "values": {"refractive_index_at_long_wavelengths": 1.93, "electronic_permittivity": 3.74, "refractive_index_at_589_nm": 1.97, "refractive_index_at_589_nm_by_polarisation": {"across c": 1.99, "along c": 1.94}, "birefringence_at_long_wavelengths": 0.055, "birefringence_at_589_nm": 0.057, "abbe_number": 34, "onset_of_direct_absorption_at_1_per_μm_eV": 4.47, "onset_above_band_gap_eV": 0.22, "onset_of_direct_absorption_at_10_per_μm_eV": 5.33, "direct_absorption_at_589_nm_per_μm": 0, "efficiency_of_an_ideal_solar_cell_0.5_μm_thick_by_direct_absorption_percent": 0.0}, "structure": {"cell": {"a": 3.678, "c": 13.742}, "sites": [["Cs", "2d", "1/3", "2/3", 0.2538], ["La", "1a", 0, 0, 0], ["Gd", "1b", 0, 0, 0.5], ["O", "2d", "1/3", "2/3", 0.5808], ["O", "2d", "1/3", "2/3", 0.9114]], "relaxed_in": "r²SCAN", "starting_structure": "a calculated one from the Open Quantum Materials Database"}, "ground_state": {"method": "r²SCAN", "program": "dft", "energy_above_hull_meV_per_atom": 16, "magnetic_order": "antiferromagnetic"}, "notes_on_the_results": {"notes": ["Every transition is moved up by 0.95 eV, which makes the least direct gap 4.25 eV, as in HSE06. That is also its band gap.", "The transition across r²SCAN's least direct gap is weak: its Kane energy 2|p|²/m is 0.14 eV, as a mean over polarisations (0.01 across c and 0.40 along c). The first transition at that point whose mean Kane energy is 1 eV or more lies 1.90 eV higher.", "Some polarisation reaches 1 per μm at 4.34 eV, and at 4.59 eV all of them do, a spread of 0.25 eV. By axis, it is first reached at 4.59 eV across c and 4.34 eV along c.", "Up to 11 eV, the mean ε₂, smoothed by 0.1 eV, has peaks of 3.9 at 7.7 eV and 4.3 at 9.2 eV.", "The order of its spins splits polarisations that the given structure makes alike, so the spread of the onsets is unsure, and the birefringence may owe something to that order.", "The onsets share the error of HSE06's gap. In our tests on crystals other than halides to which it gave 4 to 6 eV, HSE06 missed 14 measured band gaps by 0.4 eV on average, nearly always too narrow, and 28 edges of absorption by as much, either way."]}, "run_times": {"this_property": ["HSE06 single point with band energies (16 atoms, 15 k-points, bands at 7 k-points, spin-polarised): 38 s on 16 vCPUs (AMD EPYC).", "r²SCAN single point with independent-particle optics (16 atoms, 144 k-points, 181 bands, k·p interpolation between the k-points, spin-polarised): 2.4 min on 16 vCPUs (Intel Xeon).", "r²SCAN single point with independent-particle optics (16 atoms, 144 k-points, 1 k-point for the optics, 78 empty bands, spin-polarised): 2.0 min on 16 vCPUs (Intel Xeon).", "Together these used 82 vCPU-minutes."]}}